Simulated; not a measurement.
{"formula": "C2H10K4N2OPbSe4", "space_group": "P-1", "property": "electric field gradients and quadrupole couplings", "method": {"name": "r²SCAN+rVV10", "program": "dft", "known_error": "In our tests on 74 crystals, 83 quadrupole couplings of various elements lay typically 10% from the measured ones, and within 25% four times in five, though small ones can be far off."}, "notes": ["The gradients are for atoms at rest. Vzz is the tensor's principal value of largest size. A coupling is the size of eQVzz/h, for the isotope's tabulated quadrupole moment Q (Stone, IAEA, INDC(NDS)-0833, 2021). A site's number counts its element's sites in the structure's order.", "Spin–orbit coupling is left out, which can move the gradients at and beside Pb. In our tests it moved some heavy elements' by next to nothing, and Bi's in Bi₂Se₃ by over half.", "We haven't compared a gradient at Pb with measurement, so the known error doesn't cover it.", "Our tests had no ²H, and no ¹⁴N in a molecule. Where water or a CH₃, NH₃ or NH₄ group turns, a measured coupling is an average, and can be far smaller."], "caution": "Some of these results are doubtful; see the notes after them.", "structure": {"cell": {"a": 7.989, "b": 8.163, "c": 12.644, "alpha": 92.79, "beta": 102.42, "gamma": 92.9}, "sites": [["K", "2i", 0.0147, 0.2527, 0.066], ["K", "2i", 0.2726, 0.5857, 0.5553], ["K", "2i", 0.2793, 0.3861, 0.8109], ["K", "2i", 0.3475, 0.1285, 0.3542], ["Pb", "2i", 0.2273, 0.6562, 0.2384], ["C", "2i", 0.0451, 0.9195, 0.501], ["C", "2i", 0.4143, 0.0277, 0.9707], ["O", "2i", 0.459, 0.6936, 0.7629], ["N", "2i", 0.1796, 0.9032, 0.598], ["N", "2i", 0.3943, 0.999, 0.8531], ["H", "2i", 0.051, 0.184, 0.5059], ["H", "2i", 0.099, 0.9053, 0.4285], ["H", "2i", 0.1248, 0.9054, 0.6637], ["H", "2i", 0.2644, 1.004, 0.6097], ["H", "2i", 0.2736, 0.0272, 0.8156], ["H", "2i", 0.3115, 0.9561, 0.996], ["H", "2i", 0.405, 0.1575, 0.9957], ["H", "2i", 0.4278, 0.7949, 0.7995], ["H", "2i", 0.4776, 0.0773, 0.8261], ["H", "2i", 0.4637, 0.3602, 0.1799], ["Se", "2i", 0.0382, 0.9061, 0.185], ["Se", "2i", 0.0577, 0.4241, 0.3154], ["Se", "2i", 0.3171, 0.5486, 0.0611], ["Se", "2i", 0.4907, 0.2463, 0.6169]], "relaxed_in": "r²SCAN+rVV10", "starting_structure": "a measured one from the Crystallography Open Database"}, "values": {"sites": {"K1": {"Vzz_1e21_V_per_m2": 1.55, "asymmetry": 0.88, "isotope": "39K", "quadrupole_coupling_size_MHz": 2.26, "highest_NQR_line_MHz": 1.27}, "K2": {"Vzz_1e21_V_per_m2": -2.16, "asymmetry": 0.73, "isotope": "39K", "quadrupole_coupling_size_MHz": 3.15, "highest_NQR_line_MHz": 1.71}, "K3": {"Vzz_1e21_V_per_m2": -1.58, "asymmetry": 0.18, "isotope": "39K", "quadrupole_coupling_size_MHz": 2.31, "highest_NQR_line_MHz": 1.16}, "K4": {"Vzz_1e21_V_per_m2": 1.13, "asymmetry": 0.7, "isotope": "39K", "quadrupole_coupling_size_MHz": 1.65, "highest_NQR_line_MHz": 0.89}, "Pb": {"Vzz_1e21_V_per_m2": -4.63, "asymmetry": 0.57}, "C1": {"Vzz_1e21_V_per_m2": 1.98, "asymmetry": 0.29}, "C2": {"Vzz_1e21_V_per_m2": 2.25, "asymmetry": 0.25}, "O": {"Vzz_1e21_V_per_m2": -12.5, "asymmetry": 0.87, "isotope": "17O", "quadrupole_coupling_size_MHz": 7.75, "highest_NQR_line_MHz": 2.09}, "N1": {"Vzz_1e21_V_per_m2": -9.02, "asymmetry": 0.24, "Vzz_axis": "at 67° to the line to its nearest atom, an H", "isotope": "14N", "quadrupole_coupling_size_MHz": 4.46, "highest_NQR_line_MHz": 3.61}, "N2": {"Vzz_1e21_V_per_m2": -8.33, "asymmetry": 0.24, "Vzz_axis": "at 67° to the line to its nearest atom, an H", "isotope": "14N", "quadrupole_coupling_size_MHz": 4.12, "highest_NQR_line_MHz": 3.33}, "H1": {"Vzz_1e21_V_per_m2": 2.64, "asymmetry": 0.05, "isotope": "2H", "quadrupole_coupling_size_MHz": 0.182, "highest_NQR_line_MHz": 0.139}, "H2": {"Vzz_1e21_V_per_m2": 2.63, "asymmetry": 0.03, "isotope": "2H", "quadrupole_coupling_size_MHz": 0.182, "highest_NQR_line_MHz": 0.138}, "H3": {"Vzz_1e21_V_per_m2": 3.52, "asymmetry": 0.16, "isotope": "2H", "quadrupole_coupling_size_MHz": 0.243, "highest_NQR_line_MHz": 0.192}, "H4": {"Vzz_1e21_V_per_m2": 3.36, "asymmetry": 0.15, "isotope": "2H", "quadrupole_coupling_size_MHz": 0.232, "highest_NQR_line_MHz": 0.183}, "H5": {"Vzz_1e21_V_per_m2": 3.34, "asymmetry": 0.12, "isotope": "2H", "quadrupole_coupling_size_MHz": 0.231, "highest_NQR_line_MHz": 0.18}, "H6": {"Vzz_1e21_V_per_m2": 2.7, "asymmetry": 0.07, "isotope": "2H", "quadrupole_coupling_size_MHz": 0.186, "highest_NQR_line_MHz": 0.143}, "H7": {"Vzz_1e21_V_per_m2": 2.57, "asymmetry": 0.06, "isotope": "2H", "quadrupole_coupling_size_MHz": 0.178, "highest_NQR_line_MHz": 0.136}, "H8": {"Vzz_1e21_V_per_m2": 2.82, "asymmetry": 0.14, "isotope": "2H", "quadrupole_coupling_size_MHz": 0.195, "highest_NQR_line_MHz": 0.153}, "H9": {"Vzz_1e21_V_per_m2": 3.48, "asymmetry": 0.11, "isotope": "2H", "quadrupole_coupling_size_MHz": 0.241, "highest_NQR_line_MHz": 0.187}, "H10": {"Vzz_1e21_V_per_m2": 3.51, "asymmetry": 0.1, "isotope": "2H", "quadrupole_coupling_size_MHz": 0.242, "highest_NQR_line_MHz": 0.188}, "Se1": {"Vzz_1e21_V_per_m2": 37.3, "asymmetry": 0.1}, "Se2": {"Vzz_1e21_V_per_m2": 39.6, "asymmetry": 0.02}, "Se3": {"Vzz_1e21_V_per_m2": 38.3, "asymmetry": 0.04}, "Se4": {"Vzz_1e21_V_per_m2": 36.7, "asymmetry": 0.04}}}, "ground_state": {"method": "r²SCAN+rVV10", "program": "dft", "energy_above_hull_meV_per_atom": 41, "magnetic_order": "none"}, "notes_on_the_results": {"notes": ["By Löwdin's projections, N1's p orbital along the axis of Vzz holds 1.77 electrons, and the two across it 1.25 each on average; N2's p orbital along the axis of Vzz holds 1.71 electrons, and the two across it 1.25 each on average. These counts move charge from anions to cations, so they compare only between sites with like neighbours, and to about 0.03 electron. In our tests such counts followed large changes of a gradient, but not always those of about 10%.", "Where the asymmetry is near 1, Vzz's sign and axis say little.", "The remaining notes are on the crystal's structure and ground state.", "Spin–orbit coupling narrows the gap in r²SCAN+rVV10 little, if at all. In our tests on such compounds of Pb, Bi or Po, that gap was typically 20 to 30% narrower than HSE06's, which may itself be too wide."]}, "run_times": {"this_property": ["r²SCAN+rVV10 single point with electric field gradients (48 atoms, 60 k-points): 45 s on 16 vCPUs (AMD EPYC).", "r²SCAN+rVV10 single point (48 atoms, 60 k-points): 61 s on 16 vCPUs (AMD EPYC).", "Together these used 28 vCPU-minutes."]}}